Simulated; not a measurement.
{"formula": "CaIrZnGa", "space_group": "C2/m", "property": "Bader charges", "method": {"name": "r²SCAN, with Bader's analysis of the density", "program": "our DFT code", "known_error": "In our tests on over 100 crystals, our DFT code's and VASP's mean charges of an element differed by 0.01 e in the median, and by about 0.3 e at most, in perchlorates, where our DFT code's match a calculation with all the electrons."}, "notes": ["A Bader charge is not an oxidation state: in a salt it's usually smaller, and in an alloy it also counts how the atoms share the space.", "Our own script averages the atoms' charges, and gives any maximum of the density on a bond between two like atoms of a non-metal or metalloid to those atoms.", "Electrons between the atoms, as in an electride, count as an atom's unless the density has a maximum there.", "The values leave out spin–orbit coupling."], "values": {"mean_charges_e": {"Ca": 1.39, "Ir": -1.43, "Zn": -0.01, "Ga": 0.05}, "mean_basin_volumes_Å3": {"Ca": 14.0, "Ir": 25.9, "Zn": 18.6, "Ga": 17.1}}, "structure": {"cell": {"a": 10.895, "b": 4.188, "c": 6.63, "beta": 91.59}, "sites": [["Ca", "4i", 0.066, 0, 0.2503], ["Ir", "4i", 0.2174, 0, 0.6995], ["Zn", "4i", 0.3165, 0, 0.0539], ["Ga", "4i", 0.3783, 0, 0.4336]], "relaxed_in": "r²SCAN", "starting_structure": "a calculated one from the Open Quantum Materials Database"}, "ground_state": {"method": "r²SCAN", "program": "our DFT code", "energy_above_hull_meV_per_atom": 37, "magnetic_order": "none"}, "run_times": {"this_property": ["Our DFT code, r²SCAN single point with Bader charges (8 atoms, 600 k-points): 15 s on 16 vCPUs (AMD EPYC)."]}}